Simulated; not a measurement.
{"formula": "KHF2", "space_group": "I4/mcm", "property": "the optical frequencies, with the atoms that move in each", "method": {"name": "lattice dynamics at Γ, starting from the crystal as relaxed in SCAN", "program": "VASP 6.6.1", "run_in": "SCAN", "as_run": ["VASP calculated the vibrations at Γ from displacements in SCAN, for the relaxed crystal."], "in_general": "The harmonic frequencies at the zone centre of the primitive cell are calculated in the ground state's own method and magnetic order, for a metal or an insulator. They leave out the longitudinal shift, anharmonicity and the rest of the zone, so they can't show that a crystal is stable. Against 15 or more crystals' measurements, r²SCAN's and HSE06's highest frequency was typically 2 or 3% off, more if soft. Our DFT code gives the force constants, or VASP the forces on displaced atoms, from which our own scripts take them. The scripts impose the crystal's symmetry and the acoustic sum rule, and find the modes."}, "notes": ["VASP calculated the vibrations at Γ from displacements in SCAN, for the relaxed crystal."], "values": {"lowest_optical_vibration_at_Γ_in_cm⁻¹": 109, "highest_vibration_at_Γ_without_the_longitudinal_shift_in_cm⁻¹": 1280}, "structure": {"cell": {"a": 5.58, "c": 6.681}, "sites": [["K", "4a", 0, 0, 0.25], ["H", "4d", 0, 0.5, 0], ["F", "8h", 0.1442, 0.6442, 0]], "relaxed_in": "SCAN", "starting_structure": "a measured one from the Crystallography Open Database"}, "notes_on_the_results": {"notes": ["Optical vibrations at Γ in cm⁻¹, each with the element that has the largest share of its kinetic energy: 109 (×2, 55% F), 124 (97% F), 124 (×2, 64% F), 141 (60% K), 158 (×2, 55% K), 162 (100% F), 169 (50% K), 191 (×2, 83% F), 216 (60% F), 641 (100% F), 650 (100% F), 692 (×2, 99% H), 1228 (98% H), 1242 (×2, 97% H), 1280 (97% H). In a polar crystal these are the transverse frequencies.", "Each element's frequency in cm⁻¹, if one of its atoms moved in every primitive cell, all in step, with the other atoms held, as a root mean square over sites and directions: K 136, H 1081 and F 318. The root mean square of all the frequencies at Γ, with the three acoustic ones as zero, is 589 cm⁻¹."]}, "run_times": {"this_calculation": ["VASP, SCAN forces in one displaced cell for Γ phonons, 7 runs (8 atoms, 5×5×5 k-mesh): 38 to 50 s each on 16 vCPUs, summing to 5.1 min."]}}